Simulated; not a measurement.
{"formula": "CuTe", "space_group": "Pmmn", "property": "sound and Debye temperature", "units": {"Debye temperature": "K", "longitudinal speed of sound": "km/s", "transverse speed of sound": "km/s"}, "notes": ["The starting structure is a measured one from the Crystallography Open Database, with 4 atoms in the primitive cell.", "A method without structure_from relaxed the crystal itself. Its time sums all of its runs on this crystal, with any search of magnetic orders. A method with structure_from starts from that ground state, whose runs its time leaves out, and so does one with relaxed_again_from, which then relaxes the crystal by its own method. Runs on elements and free atoms, which many crystals share, are mostly left out too. Machines differ, so like runs' times can differ severalfold. K-points are counted before symmetry."], "notes_on_several_methods": [{"methods": ["HSE06+D3, from the polycrystal's moduli", "HSEsol, from the polycrystal's moduli", "PBE0, from the polycrystal's moduli", "r²SCAN0, from the polycrystal's moduli", "r²SCANh, from the polycrystal's moduli"], "note": "Those differ slightly, which adds to the error of any difference between the runs, and can by itself fail a check."}], "calculated": {"the local density approximation": [{"method": "LDA, from the elastic constants", "program": "our DFT code", "structure_from": "LDA", "calculation": "Christoffel's equation for sound", "notes": ["LDA has no long-range dispersion forces, so any speed that rests on contacts between neutral layers, chains or molecules is unsure."], "values": {"longitudinal speed of sound": 2.81, "transverse speed of sound": 1.58, "Debye temperature": 184}, "vCPU_hours": 1.5, "longest_run": "Our DFT code, LDA relaxation in a fixed cell for the elastic constants (4 atoms, 4,807 k-points, 5 steps): 2.5 min on 16 vCPUs (AMD EPYC)"}], "GGAs": [{"method": "AM05, from the elastic constants", "program": "VASP 6.6.1", "structure_from": "AM05", "calculation": "Christoffel's equation for sound", "notes": ["AM05 has no long-range dispersion forces, so any speed that rests on contacts between neutral layers, chains or molecules is unsure."], "values": {"longitudinal speed of sound": 1.86, "transverse speed of sound": 1.12, "Debye temperature": 91.9}}, {"method": "PBE, from the elastic constants", "program": "our DFT code", "structure_from": "PBE", "calculation": "Christoffel's equation for sound", "notes": ["PBE has no long-range dispersion forces, so any speed that rests on contacts between neutral layers, chains or molecules is unsure."], "values": {"longitudinal speed of sound": 1.78, "transverse speed of sound": 1.03, "Debye temperature": 79.7}, "vCPU_hours": 1.8, "longest_run": "Our DFT code, PBE relaxation in a fixed cell for the elastic constants (4 atoms, 4,140 k-points, 4 steps): 1.9 min on 16 vCPUs (Intel Xeon)"}, {"method": "PBEsol, from the elastic constants", "program": "our DFT code", "structure_from": "PBEsol", "calculation": "Christoffel's equation for sound", "notes": ["PBEsol has no long-range dispersion forces, so any speed that rests on contacts between neutral layers, chains or molecules is unsure."], "values": {"longitudinal speed of sound": 2.61, "transverse speed of sound": 1.51, "Debye temperature": 172}, "vCPU_hours": 1.8, "longest_run": "Our DFT code, PBEsol relaxation in a fixed cell for the elastic constants (4 atoms, 4,807 k-points, 5 steps): 2.5 min on 16 vCPUs (Intel Xeon)"}], "GGAs with dispersion forces": [{"method": "BEEF-vdW, from the elastic constants", "program": "VASP 6.6.1", "structure_from": "BEEF-vdW", "calculation": "Christoffel's equation for sound", "values": {"longitudinal speed of sound": 2.29, "transverse speed of sound": 1.35, "Debye temperature": 143}}, {"method": "optB86b-vdW, from the elastic constants", "program": "VASP 6.6.1", "structure_from": "optB86b-vdW", "calculation": "Christoffel's equation for sound", "values": {"longitudinal speed of sound": 2.76, "transverse speed of sound": 1.57, "Debye temperature": 180}}, {"method": "optB88-vdW, from the elastic constants", "program": "VASP 6.6.1", "structure_from": "optB88-vdW", "calculation": "Christoffel's equation for sound", "values": {"longitudinal speed of sound": 2.62, "transverse speed of sound": 1.46, "Debye temperature": 164}}, {"method": "PBE+D3, from the elastic constants", "program": "our DFT code", "structure_from": "PBE+D3", "calculation": "Christoffel's equation for sound", "values": {"longitudinal speed of sound": 3.09, "transverse speed of sound": 1.78, "Debye temperature": 209}, "vCPU_hours": 1.6, "longest_run": "Our DFT code, PBE+D3 relaxation in a fixed cell for the elastic constants (4 atoms, 4,807 k-points, 5 steps): 3.0 min on 16 vCPUs (Intel Xeon)"}, {"method": "rev-vdW-DF2, from the elastic constants", "program": "VASP 6.6.1", "structure_from": "rev-vdW-DF2", "calculation": "Christoffel's equation for sound", "values": {"longitudinal speed of sound": 2.79, "transverse speed of sound": 1.56, "Debye temperature": 179}}, {"method": "revPBE+D3, from the elastic constants", "program": "our DFT code", "structure_from": "revPBE+D3", "calculation": "Christoffel's equation for sound", "values": {"longitudinal speed of sound": 3.45, "transverse speed of sound": 1.99, "Debye temperature": 238}, "vCPU_hours": 1.6, "longest_run": "Our DFT code, revPBE+D3 relaxation in a fixed cell for the elastic constants (4 atoms, 5,016 k-points, 5 steps): 1.9 min on 16 vCPUs (Intel Xeon)"}, {"method": "rVV10, from the elastic constants", "program": "VASP 6.6.1", "structure_from": "rVV10", "calculation": "Christoffel's equation for sound", "values": {"longitudinal speed of sound": 2.73, "transverse speed of sound": 1.46, "Debye temperature": 165}}, {"method": "vdW-DF-cx, from the elastic constants", "program": "VASP 6.6.1", "structure_from": "vdW-DF-cx", "calculation": "Christoffel's equation for sound", "values": {"longitudinal speed of sound": 2.89, "transverse speed of sound": 1.65, "Debye temperature": 192}}, {"method": "vdW-DF2, from the elastic constants", "program": "VASP 6.6.1", "structure_from": "vdW-DF2", "calculation": "Christoffel's equation for sound", "values": {"longitudinal speed of sound": 2.15, "transverse speed of sound": 1.07, "Debye temperature": 111}}, {"method": "vdW-DF3-opt2, from the elastic constants", "program": "VASP 6.6.1", "structure_from": "vdW-DF3-opt2", "calculation": "Christoffel's equation for sound", "values": {"longitudinal speed of sound": 2.81, "transverse speed of sound": 1.59, "Debye temperature": 183}}], "meta-GGAs": [{"method": "LAK, from the elastic constants", "program": "VASP 6.6.1", "structure_from": "LAK", "calculation": "Christoffel's equation for sound", "notes": ["LAK has no long-range dispersion forces, so any speed that rests on contacts between neutral layers, chains or molecules is unsure."], "values": {"longitudinal speed of sound": 2.39, "transverse speed of sound": 1.25, "Debye temperature": 133}}, {"method": "MS2, from the elastic constants", "program": "VASP 6.6.1", "structure_from": "MS2", "calculation": "Christoffel's equation for sound", "notes": ["MS2 has no long-range dispersion forces, so any speed that rests on contacts between neutral layers, chains or molecules is unsure."], "values": {"longitudinal speed of sound": 2.31, "transverse speed of sound": 1.4, "Debye temperature": 151}}, {"method": "OFR2, from the elastic constants", "program": "VASP 6.6.1", "structure_from": "OFR2", "calculation": "Christoffel's equation for sound", "notes": ["OFR2 has no long-range dispersion forces, so any speed that rests on contacts between neutral layers, chains or molecules is unsure."], "values": {"longitudinal speed of sound": 2.31, "transverse speed of sound": 1.32, "Debye temperature": 145}}, {"method": "revTPSS, from the elastic constants", "program": "VASP 6.6.1", "structure_from": "revTPSS", "calculation": "Christoffel's equation for sound", "notes": ["revTPSS has no long-range dispersion forces, so any speed that rests on contacts between neutral layers, chains or molecules is unsure."], "values": {"longitudinal speed of sound": 2.64, "transverse speed of sound": 1.58, "Debye temperature": 178}}, {"method": "r²SCAN+D3, from the elastic constants", "program": "our DFT code", "structure_from": "r²SCAN+D3", "calculation": "Christoffel's equation for sound", "values": {"longitudinal speed of sound": 2.79, "transverse speed of sound": 1.58, "Debye temperature": 181}, "vCPU_hours": 3.8, "longest_run": "Our DFT code, r²SCAN+D3 relaxation in a fixed cell for the elastic constants (4 atoms, 4,807 k-points, 5 steps): 5.0 min on 16 vCPUs (Intel Xeon)"}, {"method": "r²SCAN+D4, from the elastic constants", "program": "our DFT code", "structure_from": "r²SCAN+D4", "calculation": "Christoffel's equation for sound", "values": {"longitudinal speed of sound": 2.63, "transverse speed of sound": 1.49, "Debye temperature": 168}, "vCPU_hours": 5.3, "longest_run": "Our DFT code, r²SCAN+D4 relaxation in a fixed cell for the elastic constants (4 atoms, 4,807 k-points, 5 steps): 7.0 min on 16 vCPUs (Intel Xeon)"}, {"method": "r²SCAN+rVV10, from the elastic constants", "program": "our DFT code", "structure_from": "r²SCAN+rVV10", "calculation": "Christoffel's equation for sound", "values": {"longitudinal speed of sound": 2.69, "transverse speed of sound": 1.52, "Debye temperature": 173}, "vCPU_hours": 0.6, "H100_GPU_hours": 0.089, "longest_run": "Our DFT code, r²SCAN+rVV10 relaxation in a fixed cell for the elastic constants (4 atoms, 4,807 k-points, 5 steps): 2.3 min on 16 vCPUs (Intel Xeon 6975P-C)"}, {"method": "r²SCAN, from the elastic constants", "program": "our DFT code", "structure_from": "r²SCAN", "calculation": "Christoffel's equation for sound", "notes": ["r²SCAN has no long-range dispersion forces, so any speed that rests on contacts between neutral layers, chains or molecules is unsure."], "values": {"longitudinal speed of sound": 2.26, "transverse speed of sound": 1.3, "Debye temperature": 137}, "vCPU_hours": 3.0, "longest_run": "Our DFT code, r²SCAN relaxation in a fixed cell for the elastic constants (4 atoms, 4,180 k-points, 4 steps): 3.0 min on 16 vCPUs (Intel Xeon)"}, {"method": "r²SCAN, from the elastic constants", "program": "VASP 6.6.1", "structure_from": "r²SCAN", "calculation": "Christoffel's equation for sound", "notes": ["r²SCAN has no long-range dispersion forces, so any speed that rests on contacts between neutral layers, chains or molecules is unsure."], "values": {"longitudinal speed of sound": 2.29, "transverse speed of sound": 1.32, "Debye temperature": 140}}, {"method": "SCAN, from the elastic constants", "program": "VASP 6.6.1", "structure_from": "SCAN", "calculation": "Christoffel's equation for sound", "notes": ["SCAN has no long-range dispersion forces, so any speed that rests on contacts between neutral layers, chains or molecules is unsure."], "values": {"longitudinal speed of sound": 2.38, "transverse speed of sound": 1.37, "Debye temperature": 148}}], "hybrid functionals": [{"method": "HSE06+D3, from the polycrystal's moduli", "program": "our DFT code", "structure_from": "HSE06+D3", "calculation": "small strains in HSE06", "notes": ["Our DFT code strained the relaxed crystal in HSE06+D3. Its stresses are corrected for a coarse k-mesh by runs of r²SCAN+rVV10."], "values": {"Debye temperature": 243}, "vCPU_hours": 14, "longest_run": "Our DFT code, r²SCAN+rVV10 relaxation in a fixed cell for the elastic constants (4 atoms, 4,752 k-points, 5 steps): 6.0 min on 16 vCPUs (Intel Xeon)", "notes_on_the_results": {"notes": ["With 490 k-points on the coarse mesh in place of 360, the bulk and shear moduli are 50.9 and 31.3 GPa, and single strains' stiffnesses move by up to 8%."]}}, {"method": "HSEsol, from the polycrystal's moduli", "program": "our DFT code", "structure_from": "HSEsol", "calculation": "small strains in a hybrid", "notes": ["Our DFT code strained the relaxed crystal in HSEsol. Its stresses are corrected for a coarse k-mesh by runs of r²SCAN."], "values": {"Debye temperature": 191}, "vCPU_hours": 18, "longest_run": "Our DFT code, HSEsol relaxation in a fixed cell for the elastic constants (4 atoms, 360 k-points, 5 steps): 8.9 min on 16 vCPUs (Intel Xeon)", "notes_on_the_results": {"notes": ["With 495 k-points on the coarse mesh in place of 360, the bulk and shear moduli are 28.9 and 17.8 GPa, and single strains' stiffnesses move by up to 23%."]}}, {"method": "PBE0, from the polycrystal's moduli", "program": "our DFT code", "structure_from": "PBE0", "calculation": "small strains in a hybrid", "notes": ["Our DFT code strained the relaxed crystal in PBE0. Its stresses are corrected for a coarse k-mesh by runs of r²SCAN.", "With unscreened exchange a metal's shear constants may be further off."], "values": {"Debye temperature": 146}, "vCPU_hours": 16, "longest_run": "Our DFT code, PBE0 relaxation in a fixed cell for the elastic constants (4 atoms, 256 k-points, 3 steps): 6.5 min on 16 vCPUs (AMD EPYC)", "notes_on_the_results": {"notes": ["With 396 k-points on the coarse mesh in place of 256, the bulk and shear moduli are 16.8 and 10.8 GPa, and single strains' stiffnesses move by up to 23%."]}}, {"method": "r²SCAN0, from the polycrystal's moduli", "program": "our DFT code", "structure_from": "r²SCAN0", "calculation": "small strains in a hybrid", "notes": ["Our DFT code strained the relaxed crystal in r²SCAN0. Its stresses are corrected for a coarse k-mesh by runs of r²SCAN.", "With unscreened exchange a metal's shear constants may be further off."], "values": {"Debye temperature": 189}, "vCPU_hours": 33, "longest_run": "Our DFT code, r²SCAN0 relaxation in a fixed cell for the elastic constants (4 atoms, 360 k-points, 3 steps): 18 min on 16 vCPUs (Intel Xeon)", "notes_on_the_results": {"notes": ["With 490 k-points on the coarse mesh in place of 360, the bulk and shear moduli are 24.2 and 15.2 GPa, and single strains' stiffnesses move by up to 45%."]}}, {"method": "r²SCANh, from the polycrystal's moduli", "program": "our DFT code", "structure_from": "r²SCANh", "calculation": "small strains in a hybrid", "notes": ["Our DFT code strained the relaxed crystal in r²SCANh. Its stresses are corrected for a coarse k-mesh by runs of r²SCAN.", "With unscreened exchange a metal's shear constants may be further off."], "values": {"Debye temperature": 163}, "vCPU_hours": 19, "longest_run": "Our DFT code, r²SCANh relaxation in a fixed cell for the elastic constants (4 atoms, 256 k-points, 4 steps): 11 min on 16 vCPUs (Intel Xeon)", "notes_on_the_results": {"notes": ["With 495 k-points on the coarse mesh in place of 256, the bulk and shear moduli are 21.8 and 13.3 GPa, and single strains' stiffnesses move by up to 10%."]}}]}, "without_a_value": [{"methods": ["small strains in a hybrid, on B3LYP in our DFT code", "Christoffel's equation for sound, on RPBE in our DFT code"], "why": "It ran, and gave no value of this that we count. Its report says: No moduli are given, since the strain ε₄ costs too little to tell whether the crystal is mechanically stable."}, {"methods": ["Christoffel's equation for sound, on revPBE in our DFT code", "Christoffel's equation for sound, on BLYP in our DFT code"], "why": "It ran, and gave no value of this that we count. Its report says: No moduli are given, since the strain ε₃ costs too little to tell whether the crystal is mechanically stable."}]}